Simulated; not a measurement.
{"formula": "K2SmBiSe4", "space_group": "P2/m", "property": "relaxed structure and formation energy", "method": {"name": "r²SCAN+rVV10", "program": "Our DFT code, and our DFT code for spin–orbit coupling"}, "notes": ["A learned potential took the relaxation's first steps, and DFT finished it. No distortion of lower symmetry was looked for, except any that an order of spins or orbitals brings, so the crystal may be unstable against one.", "The values with spin–orbit coupling rest on a further run, with no atom moved. All the others leave it out. In our tests on four compounds of Pb, formation energies lay 0.12 eV per atom below measured enthalpies on average without the coupling, and 0.03 below with it.", "The hull is built from a list of measured and predicted phases of these elements, in the same method. Most of those were relaxed by a learned potential and then loosely by DFT, which in a few left the potential's cell as it was.", "A label such as K1 counts that element's sites, in the structure's order.", "Our list of phases has no other structure of this formula, so none was compared.", "Sm is calculated as trivalent, with its 4f electrons held in the core, so their moment and levels are left out. Its PAW file is pslibrary's, regenerated with an added f projector that was set by agreement with VASP.", "Without spin–orbit coupling, the gap in r²SCAN+rVV10 of a compound of Pb, Bi or Po can be far wider than the real one, as it is in PbTe and Bi₂Te₃.", "With spin–orbit coupling a gap in r²SCAN+rVV10 is usually too narrow, so it needn't be nearer the real one than the gap without."], "structure": {"cell": {"a": 7.398, "b": 4.255, "c": 7.961, "beta": 107.9}, "sites": [["K", "1a", 0, 0, 0], ["K", "1e", 0.5, 0.5, 0], ["Sm", "1f", 0, 0.5, 0.5], ["Bi", "1g", 0.5, 0, 0.5], ["Se", "2m", 0.2354, 0, 0.7125], ["Se", "2n", 0.2595, 0.5, 0.2855]], "relaxed_in": "r²SCAN+rVV10", "before_relaxation": {"source": "a calculated one from the Alexandria database", "space_group": "P2/m", "cell": {"a": 7.482, "b": 4.31, "c": 8.099, "beta": 107.82}, "sites": [["K", "1a", 0, 0, 0], ["K", "1e", 0.5, 0.5, 0], ["Sm", "1f", 0, 0.5, 0.5], ["Bi", "1g", 0.5, 0, 0.5], ["Se", "2m", 0.2343, 0, 0.7093], ["Se", "2n", 0.2604, 0.5, 0.2887]]}}, "values": {"formation_energy_eV_per_atom": -1.487, "energy_above_hull_meV_per_atom": 0, "band_gap_eV": 2.23, "gap_is_direct": false, "least_direct_gap_eV": 2.25, "density_g_per_cm3": 5.25, "volume_Å3_per_atom": 29.81, "magnetic_order_without_4f_moments": "none", "formation_energy_with_spin_orbit_eV_per_atom": -1.447, "band_gap_with_spin_orbit_eV": 1.72, "least_direct_gap_with_spin_orbit_eV": 1.72, "dimensions_of_bonding": 3, "is_polar": false, "nearest_neighbours_Å": {"Sm–Se": 2.93, "Bi–Se": 2.95, "K–Se": 3.27}, "neighbours": {"K1": "6 Se (4 at 3.27 and 2 at 3.28 Å) [KSe₆ octahedron, angles 81 to 99°]", "K2": "6 Se at 3.29 Å [KSe₆ octahedron, angles 81 to 99°]", "Sm": "6 Se (4 at 2.93 and 2 at 2.94 Å) [SmSe₆ octahedron]", "Bi": "6 Se (2 at 2.95 and 4 at 2.96 Å) [BiSe₆ octahedron, angles 87 to 93°]", "Se1": "2 Sm at 2.93 Å, 1 Bi at 2.95 Å and 3 K (1 at 3.28 and 2 at 3.29 Å)", "Se2": "1 Sm at 2.94 Å, 2 Bi at 2.96 Å and 3 K (2 at 3.27 and 1 at 3.29 Å)"}, "lowest_mixture_of_other_formulas": [{"formula": "KBiSe2", "space_group": "R-3m", "share_of_atoms": 0.5, "formation_energy_eV_per_atom": -0.928}, {"formula": "KSmSe2", "space_group": "R-3m", "share_of_atoms": 0.5, "formation_energy_eV_per_atom": -2.047, "structure_is_from": "the Materials Project"}], "energy_above_that_mixture_meV_per_atom": 0}, "notes_on_the_results": {"notes": ["Through its 6 Se, Sm shares edges with 2 Sm and 4 Bi. Through its 6 Se, Bi shares edges with 4 Sm and 2 Bi. That count leaves out K.", "The formation energy is relative to bcc K, rhombohedral Sm (with weak antiferromagnetic 5d moments in r²SCAN+rVV10; another order or stacking of that metal may lie slightly lower), rhombohedral Bi and trigonal Se.", "Formation energies here have false steps from one lanthanide to the next. The energy above the hull mostly cancels these steps. These calculations overstate the lanthanides' contraction. In our r²SCAN tests against measured cells, insulators' volumes were typically 2% too large with Pr or Nd and 1 to 2% too small with Dy to Tm, against 0.5% too large with Y, La or Lu. Sm's empty 4f level may really lie below the conduction band, and narrow the gap.", "No moments survive from a start with parallel spins.", "The band gap is indirect, from the zone-boundary point k = (0, 0.5, 0) to the zone-boundary point k = (0, 0, 0.5). The least direct gap lies at the zone-boundary point k = (0.5, 0, 0). Here k is in the reciprocal axes of the conventional cell.", "The earlier builds can't add it with PAW files that hold 4f electrons in the core. The two runs' gaps are 1.72 eV with the coupling and 2.23 eV without it, and the gap that is given adds that change to the ground state's own."], "on_the_method": {"known_error": "On compounds with a large volume per atom in our tests, it missed measured formation enthalpies by 0.06 eV per atom and volumes by 1.7% on average. Its competing phases and elements may have used any of our builds. Put on one zero, their energies agreed within 0.13 meV per atom in nine of ten, but about one magnetic run in fifty ended in another state."}}, "run_times": {"relaxation_and_ground_state": ["The learned potential PET-OMat, first guess at the structure, which DFT may not use (8 atoms): 10 s on 4 vCPUs (Intel Xeon).", "Our DFT code, r²SCAN+rVV10 single point, 2 runs (8 atoms): 21 s (36 k-points, spin-polarised) and 26 s (168 k-points) on 4 vCPUs (Intel Xeon).", "Our DFT code, r²SCAN+rVV10 relaxation (8 atoms, 36 k-points, 5 steps): 20 s on 4 vCPUs (Intel Xeon).", "Our DFT code, r²SCAN+rVV10 single point with band energies (8 atoms, 36 k-points, bands at 110 k-points): 11 s on 16 vCPUs (Intel Xeon).", "Our DFT code, r²SCAN+rVV10 single point with band energies, 2 runs (8 atoms, 36 k-points): 13 s (bands at 10 k-points) and 21 s (bands at 53 k-points) on 4 vCPUs (Intel Xeon).", "Our DFT code, r²SCAN+rVV10 single point with band energies (8 atoms, 32 k-points, bands at 12 k-points): 12 s on 4 vCPUs (Intel Xeon).", "Our DFT code, r²SCAN+rVV10+SOC single point with band energies (8 atoms, 32 k-points, bands at 12 k-points, with a search for the band edges over many further k-points): 2.6 min on 4 vCPUs (Intel Xeon).", "Together these used 21 vCPU-minutes."]}}